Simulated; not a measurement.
{"step": "H2O* → OH* + H*", "covered_by": "F*, 14 in the cell, or 13.6 a nm²", "face": "Ir(111)", "about": "Part of a network of reactions for the thermal atomic layer deposition of Ir on itself. The slab was cut from the crystal at rev-vdW-DF2's lattice (a = 3.859 Å), and is 11.1 Å thick, with its lowest 67% of atoms held. In rev-vdW-DF2's tests of this slab with Cl, CO and an adatom, a finer k-mesh than the energies' moved an energy of adsorption by up to 0.02 eV (1.0%), a wider cell (where the site was the same) by 0.05 eV (2.3%), and more held layers by 0.06 eV (2.9%), where the percentages are of those energies' mean size.", "method": "Plane-wave PAW DFT in our DFT code. rev-vdW-DF2 made the structures and vibrations, from starts that learned potentials proposed, and r²SCAN+rVV10, optB88-vdW and RPBE are single points on those structures. optB88-vdW is close kin to rev-vdW-DF2, so their agreement shows little. RPBE has no dispersion, so it binds large fragments too weakly, to the slab and to each other. A star marks what is adsorbed. Energies are electronic, with no zero-point energy unless they say so. PET-MAD ran with D3 dispersion. The slab is Ir96, with its lowest 64 atoms held, in a cell of 1.03 nm² by 27.5 Å, with a dipole correction. Its k-mesh is 2×2 shifted for structures and 3×3 shifted for energies, which are extrapolated from a Gaussian smearing of 0.2 eV. Each energy had a search for lower electronic states. rev-vdW-DF2's also tested for a magnet, and the other methods have spin only where it found one. In a bond or a structure the slab's atoms are marked (s) and the layer's (l), and z is from the slab's highest atom under the layer alone. Atoms count as bonded within 1.22 times the sum of their covalent radii plus 0.1 Å, and hollows of different stacking aren't told apart. Wavenumbers are with the slab held still, so by the reduced mass the stretch of a bond to one of its atoms is too low, by up to about half where that atom is much the lighter. The layer is held still too, so the stretch of a heavy atom's bond to one of its light atoms can be several times too low. The layer's copies are spectators, and whatever the equation names is added to them. Every structure has that same count, which stay whole on the slab but are arranged anew, and its energy is taken against the layer alone, as its own search arranged it, which needn't be the lowest way. What is added can squeeze the spectators into the rest of a small cell, which can cost more than on a wide face at this coverage. Only a metal atom that is added, bare or in a complex, may bond to spectators, and not if one of its ligands is their like. Any other bond to one counts as another species, and so as another step. Whether such a layer would form, or last at a process's temperature, isn't tested here. Each reactant and product is at its lowest found, in a cell of its own with the whole layer.", "the_layer_alone_in_rev-vdW-DF2": {"copies_by_their_bonds": {"F to 1 Ir": 14}}, "search": "The learned potential PET-MAD began 18 scans and 40 guesses with the bonds half made, tried tops in 64 further arrangements of the spectators, and refined the lowest. DFT tried 1 of its lowest paths, and a lower one may exist. Moves between sites, of the spectators too, are taken to be faster than the step.", "known_errors": ["Against 15 barriers of small molecules on Ru, Rh, Ir and NiAl, derived from measurements (three are those of functionals that match molecular beams, one of them RPBE), the mean absolute error was 0.41 eV (46% of the mean size) in rev-vdW-DF2, 0.50 (55%) in r²SCAN+rVV10, 0.35 (39%) in optB88-vdW and 0.16 (18%) in RPBE. On average rev-vdW-DF2 put the 7 from the gas 0.56 eV (77%) too low, the 5 splittings on the surface 0.29 eV (31%) too low and the 3 recombinations 0.28 eV (22%) too high. In rev-vdW-DF2, 29 differences between them of over 0.2 eV (0.87 on average) were 58% off, and 86% had the right sign. So rev-vdW-DF2 missed our pass mark (0.2 eV and 25%, with differences under 50% off and 85% right in sign). RPBE met it. Trends between faces are barely tested. No measured case had a halogen, a precursor or a large ligand, or was on Mo or a silicide.", "That check is of clean faces. Among spectators only two values were checked, water's binding among O on Ru and CO's barrier to burning among O on Rh (with 0.44 of a layer, against the measured 0.5), and the mean absolute error was 0.18 eV (20% of the mean size) in rev-vdW-DF2, 0.33 (37%) in r²SCAN+rVV10, 0.18 (21%) in optB88-vdW and 0.27 (30%) in RPBE. These are too few for a pass.", "A lower arrangement may exist. A fragment that is no step's reactant has seldom had such a start.", "Of 161 random states and tops on covered faces, a search twice as long from another seed found one lower by over 0.1 eV for 29 (18%), by 1.12 eV at most, and only a higher one for 25. It found one for 1 of the 2 that had none.", "In 14 random cases with no spin in the narrower cells, VASP's r²SCAN+rVV10 gave the saddles' heights over their two ends within 0.008 eV of this program's on average (1.0% of their mean size), and 0.04 eV at worst."], "outcome": "The top is a saddle that was converged on DFT's forces, with a negative curvature along its mode. DFT relaxations from its two sides gave the structures before and after it. Those could stop at 0.05 eV/Å, so either may be a shelf and no true minimum.", "top_above_the_reactants_eV": {"covered": {"rev-vdW-DF2": 1.91, "r²SCAN+rVV10": 2.12, "optB88-vdW": 1.96, "RPBE": 1.98, "range": "0.21 eV, 11% of their mean size (0.21 eV without RPBE)"}, "clean": {"rev-vdW-DF2": 0.79, "r²SCAN+rVV10": 0.86, "optB88-vdW": 0.81, "RPBE": 0.87}}, "top_above_the_free_molecule_eV": {"covered": {"rev-vdW-DF2": -0.07, "r²SCAN+rVV10": -0.2, "optB88-vdW": -0.04, "RPBE": 0.76, "range": "0.96 eV, 359% of their mean size (0.16 eV without RPBE)", "signs": "differ, but only by RPBE's"}, "clean": {"rev-vdW-DF2": 0.26, "r²SCAN+rVV10": 0.16, "optB88-vdW": 0.28, "RPBE": 0.79}}, "top_above_the_products_eV": {"covered": {"rev-vdW-DF2": 0.6, "r²SCAN+rVV10": 0.7, "optB88-vdW": 0.59, "RPBE": 0.52, "range": "0.18 eV, 30% of their mean size (0.11 eV without RPBE)"}, "clean": {"rev-vdW-DF2": 0.56, "r²SCAN+rVV10": 0.68, "optB88-vdW": 0.57, "RPBE": 0.49}}, "reaction_energy_eV": {"covered": {"rev-vdW-DF2": 1.32, "r²SCAN+rVV10": 1.42, "optB88-vdW": 1.37, "RPBE": 1.46, "range": "0.14 eV, 10% of their mean size (0.10 eV without RPBE)", "signs": "agree"}, "clean": {"rev-vdW-DF2": 0.23, "r²SCAN+rVV10": 0.18, "optB88-vdW": 0.23, "RPBE": 0.38}}, "rise_of_the_top_from_the_clean_face_eV": {"rev-vdW-DF2": -0.34, "r²SCAN+rVV10": -0.36, "optB88-vdW": -0.33, "RPBE": -0.02, "range": "0.34 eV, 130% of their mean size (0.03 eV without RPBE)", "signs": "too near zero to tell"}, "rates": {"about": "By transition-state theory, at kT/h over the highest in free energy of the top and the two sides, with no tunnelling, diffusion or count of equivalent paths. Where two fragments meet, a constant is per site, and is to be multiplied by both coverages. The adsorbate's atoms vibrate harmonically on a rigid slab, with imaginary modes and those under 50 cm⁻¹ raised to that, which understates the entropy of what is loosely bound. They leave out the layer's own vibrations and the entropy of its arrangements.", "°C": [200, 300, 400], "forward": {"rev-vdW-DF2_zero_point_change_to_the_top_eV": -0.2, "rev-vdW-DF2_prefactor_over_the_top_at_300_°C_per_s": "9.8e+12", "log10_rate_constant_per_s": {"rev-vdW-DF2": [-5.4, -2.1, 0.2], "r²SCAN+rVV10": [-7.6, -3.9, -1.3], "optB88-vdW": [-5.9, -2.5, -0.1], "RPBE": [-6.0, -2.7, -0.3], "range": [2.2, 1.8, 1.5], "range_without_RPBE": [2.2, 1.8, 1.5]}}, "backward": {"rev-vdW-DF2_zero_point_change_to_the_top_eV": -0.08, "rev-vdW-DF2_prefactor_over_the_top_at_300_°C_per_s": "1.2e+13", "log10_rate_constant_per_s": {"rev-vdW-DF2": [7.5, 8.5, 9.3], "r²SCAN+rVV10": [6.4, 7.6, 8.5], "optB88-vdW": [7.6, 8.6, 9.3], "RPBE": [8.4, 9.3, 9.9], "range": [2.0, 1.7, 1.4], "range_without_RPBE": [1.2, 1.0, 0.8]}}, "from_the_gas": {"about": "Of an ideal gas that is trapped at every collision, and then either leaves or takes this step, on 15 sites a nm². It assumes a free way to where the path begins, which may be a ready hole in the layer, so the real chance may be orders of magnitude lower.", "collisions_per_site_and_s_at_10_Pa": [19000.0, 17000.0, 16000.0], "log10_chance_per_collision_if_the_way_in_is_free": {"rev-vdW-DF2": [-1.8, -2.1, -2.2], "r²SCAN+rVV10": [-0.6, -1.0, -1.3], "optB88-vdW": [-2.1, -2.3, -2.4], "RPBE": [-10.7, -9.4, -8.5], "range": [10.1, 8.4, 7.2], "range_without_RPBE": [1.5, 1.3, 1.1]}}}, "in_rev-vdW-DF2": {"apart": {"H2O*": "O to 1 Ir", "H*": "H to 1 Ir", "OH*": "O to 2 Ir"}, "along_the_path": {"before": {"eV_against_the_top_on_the_structures_mesh": -1.83, "parting_O1–H3_Å": 1.0, "bonded": "O to 1 Ir"}, "top": {"eV_against_the_top_on_the_structures_mesh": 0.0, "parting_O1–H3_Å": 1.53, "bonded": "O to 1 Ir; H to 1 Ir"}, "after": {"eV_against_the_top_on_the_structures_mesh": -0.51, "parting_O1–H3_Å": 2.76, "bonded": "O to 1 Ir; H to 1 Ir"}}, "at_the_top": {"bonds_to_the_slab_Å": {"O1–Ir(s)": [1.98], "H3–Ir(s)": [1.74]}, "own_bonds_Å": {"O1–H2": 0.99}, "bader_charge_e": 0.0, "bader_charges_e": {"O1": -0.84, "H2": 0.62, "H3": 0.23}, "work_function_eV": {"the_layer_alone": 8.56, "with_it": 8.34}, "wavenumbers_cm-1": "1065i 265 266 408 538 817 967 1215 3385", "to_the_nearest_spectators_Å": ["H2–F(l) 1.99", "H2–F(l) 2.13", "O1–F(l) 2.60"], "structure_Å": "O1 0.00 0.00 1.94; H2 -0.67 0.61 2.34; H3 -0.74 -1.26 1.49; Ir(s) 0.16 0.34 -0.01; Ir(s) -1.18 -1.99 -0.02; F(l) -2.59 0.36 1.90; F(l) -1.17 2.63 1.90; F(l) 1.58 -2.06 1.89"}}, "doubts": ["The barrier to getting through the layer from the gas has no estimate here, and may be what limits this step."], "run_times": ["a search for a fragment's layers with the learned potential PET-MAD (118 atoms): 2,085 s on 16 vCPUs (AMD EPYC).", "anneals by molecular dynamics, and relaxations with a learned potential, and not DFT (110 atoms): 94 s on one shared H100.", "relaxations with a learned potential, and not DFT (110 atoms): 1 s on one shared H100.", "rev-vdW-DF2 relaxation of a slab in our DFT code, 4 runs (110 atoms): 66 to 93 s each on 16 vCPUs (AMD EPYC).", "rev-vdW-DF2 single point on a slab in our DFT code, with a search for lower electronic states, 3 runs (110 to 113 atoms): 64 to 847 s each on 16 vCPUs (AMD EPYC).", "a search for a fragment's poses with the learned potential PET-MAD (99 atoms): 118 s on 16 vCPUs (AMD EPYC).", "a search for a step's saddles with the learned potential PET-MAD, 2 runs (99 to 113 atoms): 721 to 1,271 s each on 16 vCPUs (AMD EPYC, Intel Xeon).", "a search for a fragment's poses among spectators with the learned potential PET-MAD (113 atoms): 610 s on 16 vCPUs (Intel Xeon).", "rev-vdW-DF2 search for a saddle and its ends in our DFT code, with the learned potential PET-MAD choosing the steps (113 atoms): 1,186 s on 16 vCPUs (Intel Xeon).", "r²SCAN+rVV10 single point on a slab in our DFT code, with a search for lower electronic states, 2 runs (110 to 113 atoms): 216 to 309 s each on 16 vCPUs (AMD EPYC).", "optB88-vdW single point on a slab in our DFT code, with a search for lower electronic states, 2 runs (110 to 113 atoms): 61 to 201 s each on 16 vCPUs (AMD EPYC, Intel Xeon).", "RPBE single point on a slab in our DFT code, with a search for lower electronic states, 2 runs (110 to 113 atoms): 54 to 107 s each on 16 vCPUs (AMD EPYC, Intel Xeon).", "rev-vdW-DF2 force constants of an adsorbate by finite differences in our DFT code (113 atoms): 562 s on 16 vCPUs (Intel Xeon)."]}